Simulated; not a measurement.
{"formula": "K(HF)(H2PO4)", "space_group": "P2_1/c", "property": "Seebeck coefficient against doping and temperature", "of": {"carriers": "holes"}, "method": {"name": "Boltzmann equation at a constant relaxation time, on r²SCAN's bands with spin–orbit coupling", "program": "The DFT code and BoltzTraP2 26.3.1", "known_error": "In our only tests with gaps over 1 eV in r²SCAN, on three oxides and TiCoSb, whose gaps reach 2.2 eV, it fell short of all 14 measured coefficients, typically by a third. Our checks add no k-points between the lines that a note describes, so a value can occasionally be off by several times what they show, above all where many bands cross near an edge, as in a supercell."}, "notes": ["Each mass is that of one parabolic band with as many holes and the same conductivity or Seebeck coefficient.", "The values without an axis are for grains of all orientations side by side. In so low a symmetry the axes are the conductivity's principal ones, which are found anew at each doping and temperature.", "While one sign of carrier conducts, the coefficient depends on how the relaxation time changes with energy, and not on its length. The second set of values has scattering in proportion to the density of states, which in doped crystals missed measurements by more, nearly always falling short, and sometimes had the wrong sign.", "Doping only moves the Fermi level in the static crystal's bands, which is crude at 10²¹ per cm³. Phonon drag and polarons are left out, and whether the crystal can be so doped or so heated isn't calculated.", "The remaining notes are on the crystal's structure and ground state.", "The gap in r²SCAN is typically 20 to 30% too narrow, by our tests."], "caution": "Some of these results are doubtful; see the notes after them.", "structure": {"cell": {"a": 6.418, "b": 7.573, "c": 9.455, "beta": 101.02}, "sites": [["K", "4e", 0.1519, 0.2263, 0.0474], ["H", "4e", 0.1066, 0.5218, 0.2365], ["H", "4e", 0.3721, 0.6724, 0.4647], ["H", "4e", 0.398, -0.0154, 0.3394], ["P", "4e", 0.3844, 0.7056, 0.1709], ["O", "4e", 0.2009, 0.578, 0.1294], ["O", "4e", 0.3601, 0.6326, 0.564], ["O", "4e", 0.4012, 0.1173, 0.3507], ["O", "4e", 0.4085, 0.7207, 0.8218], ["F", "4e", 0.0351, 0.0286, 0.8164]], "relaxed_in": "r²SCAN", "starting_structure": "a measured one from the Crystallography Open Database"}, "values": {"net_doping_per_cm3": [1e+18, 1e+19, 1e+20, 1e+21], "seebeck_coefficient_microvolt_per_K": {"300 K": [839, 641, 442, 241], "600 K": [863, 664, 466, 265], "900 K": [894, 696, 497, 299]}, "seebeck_coefficient_with_scattering_by_density_of_states_microvolt_per_K": {"300 K": [860, 661, 462, 261], "600 K": [884, 686, 488, 287], "900 K": [940, 741, 543, 346]}, "seebeck_coefficient_by_axis_microvolt_per_K": {"best conducting": {"300 K": [null, null, null, null], "600 K": [null, null, null, null], "900 K": [null, null, null, null]}, "second": {"300 K": [836, 638, 439, 237], "600 K": [856, 658, 459, 258], "900 K": [886, 687, 489, 290]}, "third": {"300 K": [872, 674, 475, 273], "600 K": [876, 678, 479, 277], "900 K": [889, 691, 492, 292]}}, "conductivity_over_relaxation_time_1e18_per_ohm_m_s": {"300 K": [0.00053, 0.0053, 0.052, 0.5], "600 K": [0.00035, 0.0035, 0.035, null], "900 K": [0.00028, 0.0028, 0.028, 0.27]}, "conductivity_over_relaxation_time_by_axis_1e18_per_ohm_m_s": {"best conducting": {"300 K": [null, null, null, null], "600 K": [null, null, null, null], "900 K": [null, null, null, null]}, "second": {"300 K": [0.00061, 0.0061, 0.06, 0.58], "600 K": [0.00039, 0.0039, 0.038, 0.37], "900 K": [0.0003, 0.003, 0.03, 0.29]}, "third": {"300 K": [0.00013, 0.0013, 0.013, 0.13], "600 K": [0.00011, 0.0011, 0.011, 0.1], "900 K": [8.8e-05, 0.00088, 0.0088, 0.086]}}, "fermi_level_below_the_valence_band_top_eV": {"300 K": [-0.22, -0.16, -0.1, -0.04], "600 K": [-0.47, -0.35, -0.23, -0.1], "900 K": [-0.72, -0.54, -0.36, -0.18]}, "conductivity_mass_in_electron_masses": {"300 K": [53, 53, 54, 56], "600 K": [81, 81, 81, null], "900 K": [100, 100, 100, 100]}, "seebeck_mass_in_electron_masses": {"300 K": [15, 15, 14, 14], "600 K": [8.7, 8.7, 8.7, 8.3], "900 K": [7.4, 7.4, 7.4, 7.2]}, "highest_power_factor_over_relaxation_time_1e10_W_per_m_K2_s": {"300 K": 2.9, "600 K": null, "900 K": 2.4}, "doping_at_that_power_factor_per_cm3": {"300 K": 1e+21, "600 K": null, "900 K": 1e+21}, "seebeck_coefficient_at_that_power_factor_microvolt_per_K": {"300 K": 241, "600 K": null, "900 K": 299}, "gap_of_these_bands_eV": 6.62}, "ground_state": {"method": "r²SCAN", "program": "dft", "energy_above_hull_meV_per_atom": 0, "magnetic_order": "none"}, "notes_on_the_results": {"notes": ["The holes are so heavy that they may hop rather than move in bands, which the calculation assumes.", "The bands have a gap of 6.62 eV, against a gap of 6.62 eV without spin–orbit coupling.", "Within 0.3 eV of their top, the valence bands have maxima at Γ (one valley), at the zone-boundary point k = (0.5, 0.5, 0) (one valley), at the zone-boundary point k = (0, 0, 0.5) (one valley, 0.01 eV lower), at Γ (one valley, 0.04 eV lower) and further off at other points. Here k is in the reciprocal axes of the conventional cell. Valleys with a barrier of under 15 meV between them count as one. Where two bands cross, the interpolation can make the crossing look like a valley.", "The sums count the calculated bands' states within 1.2 eV of the band edges, with BoltzTraP2's limit on the Fermi function's argument (fd._FD_XMAX) set to 60. For the second set, our script finds the mean squared velocity at each energy in bins of 0.005 meV, on up to eight randomly shifted k-meshes.", "BoltzTraP2 interpolated the bands from 330 k-points that symmetry leaves distinct, and misses further points near the edges by about 1 meV. The crystal's lattice planes lie up to 9.3 Å apart, so each k-point near a band edge was put on a line of 12 across the zone, at right angles to those planes. As a check, the sums were repeated with lines of half as many, and with a Fourier series that is smoother from one line to the next, each time with other random shifts. That changes the given tables of Seebeck coefficients and conductivities by 5% or less, with a coefficient's size taken as at least 86 μV/K and at most 500. Any that it changes by over 5%, or doesn't give, is null, as is an axis's coefficient wherever its conductivity is. So is any mass or power factor that rests on one, or itself changes by over 10%, or whose best doping isn't settled.", "The highest power factor is sought among the dopings of 10¹⁷ to 10²¹ per cm³ that give the coefficient the carriers' own sign, and leave the Fermi level within 0.5 eV of the gap. At 300 and 900 K it is still rising at one of those limits."]}, "run_times": {"this_property": ["r²SCAN+SOC single point with band energies, 3 runs (40 atoms, 24 k-points): from 31 s (bands at 32 k-points) to 2.3 min (bands at 74 k-points) on 16 vCPUs (Intel Xeon), summing to 3.9 min.", "r²SCAN+SOC single point with band energies, 2 runs (40 atoms, 24 k-points, bands at 113 k-points): 4.1 min each on 16 vCPUs (Intel Xeon).", "BoltzTraP2, band interpolation and Boltzmann transport, 3 runs (40 atoms, 14 bands): from 16 s (330 irreducible k-points) to 20 s (234 irreducible k-points) on 4 vCPUs (AMD EPYC), summing to 56 s.", "BoltzTraP2, band interpolation and search for valleys (40 atoms, 14 bands, 110 irreducible k-points): 2 s on 4 vCPUs (AMD EPYC).", "Together these used 3.3 vCPU-hours."]}}